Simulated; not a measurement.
{"formula": "Na2VO(P2O7)", "space_group": "P2_1/c", "property": "surface energy and band edges", "of": {"face": "(1 0 0)", "termination": "O (out of NaO), with Na (out of NaO) at 0.48 Å and OP at 1.30 Å beneath it as cut"}, "method": {"name": "r²SCAN+U (U = 1 eV on V) on a slab, with HSE06 for the band edges that are marked so", "program": "dft", "known_error": "Magnets with a gap are untested, and on ten faces of other crystals ionisation energies were on average 0.8 eV too low in r²SCAN and 0.4 eV off in HSE06, and up to 1.7 and 1.1 too low. No slab in those tests had a U."}, "notes": ["The slab was started in the crystal's magnetic order, and no other was tried at the face.", "The moments are sizes, for each element's outermost atoms, however deep those lie. Each is within a sphere whose radius is about 0.4 of its atom's shortest bond, so a change in that bond at the face changes the value by that alone.", "The cut isn't flat, but goes round some atoms.", "The cut breaks 9.5 Na–O (2.32 to 2.98 Å) and 4.8 V–O (2.00 Å) bonds per nm², for the two new faces together.", "In the slab's middle, the orbitals that have a U started from the crystal's own filling. Near its faces they went on from a thinner slab's, which had started from that too. The free atoms were slightly shaken. The outer ions' other fillings weren't searched, and one may lie lower.", "The slab is bare and stoichiometric. A learned potential (PET-OMat) chose its cut and starting positions, from which r²SCAN+U relaxed it, with its middle held. A reconstruction may have been missed.", "The remaining notes are on the crystal's structure and ground state.", "r²SCAN+U can choose the wrong magnetic order, or give one to a crystal that really has none.", "A U can give moments to a compound with one d electron that really has none, as it does the metal SrVO₃, and VO₂, whose ions really pair."], "caution": "Some of these results are doubtful; see the notes after them.", "values": {"surface_energy_J_per_m2": 0.58, "ionisation_energy_eV": 6.44, "electron_affinity_eV": 4.09, "ionisation_energy_hse06_eV": 7.53, "electron_affinity_hse06_eV": 3.48, "gap_at_face_eV": 2.35, "tensile_surface_stress_averaged_over_directions_N_per_m": 0.5, "outer_atoms_move_out_from_slab_middle_A": {"O": 0.02}, "moment_within_spheres_of_topmost_atoms_μB": {"V": 0.74}, "their_moment_within_spheres_in_the_crystal_μB": {"V": 0.74}}, "structure": {"cell": {"a": 7.694, "b": 13.344, "c": 6.284, "beta": 99.56}, "sites": [["Na", "4e", 0.03, 0.1306, 0.4401], ["Na", "4e", 0.4342, 0.2123, 0.34], ["V", "4e", 0.2719, 0.5753, 0.7336], ["P", "4e", 0.1404, 0.1344, 0.9609], ["P", "4e", 0.328, 0.5187, 0.252], ["O", "4e", 0.0332, 0.6393, 0.6977], ["O", "4e", 0.1351, 0.0626, 0.1463], ["O", "4e", 0.2132, 0.2359, 0.0298], ["O", "4e", 0.2159, 0.5339, 0.0294], ["O", "4e", 0.27, 0.5907, 0.4145], ["O", "4e", 0.2854, 0.0924, 0.8205], ["O", "4e", 0.3912, 0.6717, 0.8184], ["O", "4e", 0.4766, 0.0246, 0.2555]], "relaxed_in": "r²SCAN+U (U = 1 eV on V)", "starting_structure": "a calculated one from the Materials Project", "slab": {"atoms": 156, "thickness_A": 22.8, "surface_cell": {"a": 6.28, "b": 13.34, "gamma": 90.0}}}, "ground_state": {"method": "r²SCAN+U", "program": "dft", "energy_above_hull_meV_per_atom": 9, "magnetic_order": "ferrimagnetic", "kind_of_order_is_decided_in_this_method": false}, "notes_on_the_results": {"notes": ["In HSE06 the crystal and the slab may have their open shells in different states, so its band edges are less sure.", "The remaining notes are on the crystal's structure and ground state.", "Learned potentials relaxed some other structures of this formula and put them higher, and DFT didn't calculate them, so one may still be lower.", "The magnetic order is undecided, since the lowest states are too close to rank with confidence.", "The gap depends on the order: in r²SCAN+U and on the same k-points, another state, with opposed spins and no net moment, has a gap that is 0.17 eV wider."]}, "run_times": {"this_property": ["The learned potential PET-OMat, first guess at the structure, which DFT may not use (52 atoms): 15 s on 4 vCPUs (Intel Xeon).", "The learned potential PET-OMat, screening and relaxations of candidate slabs, 6 runs: from 9 s (at most 96 atoms) to 24 min (at most 200 atoms, 11 faces) on 16 vCPUs, summing to 38 min.", "r²SCAN+U relaxation in a fixed cell, 13 runs (spin-polarised): from 53 s (52 atoms, 9 k-points, cell with vacuum, 8 steps) to 12 min (104 atoms, 6 k-points, cell with vacuum, 9 steps) on 16 vCPUs, summing to 53 min.", "r²SCAN+U single point, 18 runs (spin-polarised): from 13 s (52 atoms, 4 k-points, cell with vacuum) to 12 min (156 atoms, 8 k-points, cell with vacuum) on 16 vCPUs, summing to 39 min.", "r²SCAN+U single point with band energies, 6 runs (spin-polarised): from 34 s (52 atoms, 12 k-points, bands at 1 k-point) to 12 min (156 atoms, 8 k-points, bands at 17 k-points, cell with vacuum) on 16 vCPUs, summing to 33 min.", "HSE06 single point with band energies (52 atoms, 12 k-points, bands at 2 k-points, spin-polarised): 1.7 min on 32 vCPUs (Intel Xeon).", "HSE06 single point, 2 runs (52 atoms, 4 k-points, spin-polarised, cell with vacuum): 18 to 41 min each on 16 vCPUs.", "HSE06 single point, 3 runs (104 atoms, 2 k-points, spin-polarised, cell with vacuum): 41 to 53 min each on 32 vCPUs (Intel Xeon), summing to 2.4 h.", "Together these used 137 vCPU-hours.", "These runs were for 5 cuts of its faces together."]}}